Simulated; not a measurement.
{"formula": "Na2HfTe3", "space_group": "C2/m", "property": "refractive index and optical absorption", "method": {"name": "r²SCAN with spin–orbit coupling, by independent particles, with the shift that would give HSE06's gap without the coupling, and without excitons, local fields or phonons", "program": "dft", "known_error": "In our tests it missed 15 measured gaps of compounds of Tl, Pb or Bi by 0.4 eV on average, mostly too low, and eight refractive indices were 4% too high."}, "notes": ["Each transition is smeared by 0.1 eV, which limits how well an onset is placed.", "The onsets share the error of HSE06's gap. In our tests on 150 semiconductors to which it gave 1 to 4 eV, HSE06 missed the measured gap by 0.3 eV on average, and was up to about 1 eV too narrow in ionic ones.", "The remaining notes are on the crystal's structure and ground state.", "Without spin–orbit coupling, a narrow gap in r²SCAN+rVV10 of a compound of Sb, Te, Hg or Tl can be too wide as well as too narrow.", "With spin–orbit coupling a gap in r²SCAN+rVV10 is usually too narrow, so it needn't be nearer the real one than the gap without."], "structure": {"cell": {"a": 7.418, "b": 12.875, "c": 7.749, "beta": 108.75}, "sites": [["Na", "2a", 0, 0, 0], ["Na", "2d", 0, 0.5, 0.5], ["Na", "4g", 0, 0.3451, 0], ["Hf", "4h", 0, 0.1696, 0.5], ["Te", "4i", 0.2157, 0, 0.7223], ["Te", "8j", 0.2434, 0.1798, 0.2722]], "relaxed_in": "r²SCAN+rVV10", "starting_structure": "a calculated one, made by putting other elements into a structure from the Materials Project or the Crystallography Open Database and relaxing it with the learned potential PET-OMat"}, "values": {"refractive_index_at_long_wavelengths": 2.89, "electronic_permittivity": 8.37, "refractive_index_at_589_nm": 3.66, "refractive_index_at_589_nm_by_polarisation": {"nearly perpendicular to the ab plane": 3.03, "at 3° from a": 3.94, "along b": 3.97}, "birefringence_at_long_wavelengths": 0.275, "birefringence_at_589_nm": 0.938, "abbe_number": null, "onset_of_direct_absorption_at_1_per_μm_eV": 1.67, "onset_above_band_gap_eV": 0.4, "onset_of_direct_absorption_at_10_per_μm_eV": 1.89, "direct_absorption_at_589_nm_per_μm": 23, "efficiency_of_an_ideal_solar_cell_0.5_μm_thick_by_direct_absorption_percent": 21.0}, "ground_state": {"method": "r²SCAN+rVV10", "program": "dft", "energy_above_hull_meV_per_atom": 0, "magnetic_order": "none"}, "notes_on_the_results": {"notes": ["Every transition is moved up by 0.33 eV, which without the coupling would make the least direct gap 1.76 eV, as in HSE06. The coupling narrows r²SCAN's least direct gap by 0.14 eV, to 1.29 eV, which the shift makes 1.62 eV. It narrows r²SCAN's band gap by 0.27 eV, and the same change turns the 1.55 eV in HSE06 into 1.28 eV.", "Some polarisation reaches 1 per μm at 1.64 eV, and at 1.74 eV all of them do, a spread of 0.10 eV. The first polarisation lies at 4° from a and the last nearly perpendicular to the ab plane, 86° apart.", "Up to 9 eV, the mean ε₂, smoothed by 0.1 eV, has peaks of 7.8 at 2.2 eV, 9.5 at 2.9 eV, 7.6 at 5.1 eV and 7.5 at 6.6 eV.", "Light of 589 nm lies above the direct gap, so the index there is the real part of a complex one, which we haven't tested and which can change fast with the wavelength. The mean index doesn't rise from 656 nm to 486, where it is 3.86 and 3.20, so it has no Abbe number.", "Sunlight (AM1.5G) offers 36.4 mA/cm² above the band gap of 1.28 eV, of which a film 500 nm thick on a mirror, with no reflection at its front, absorbs 23.5 by direct transitions. With only the radiative loss of a perfect absorber with that gap, a film's efficiency would be 21.0%. With so indirect a gap a real film also absorbs with a phonon's help, as silicon does, and could be far more efficient.", "Without the coupling, by the same functional and shift, absorption would reach 1 per μm at 1.90 eV, which is 0.35 eV above its band gap of 1.55 eV; the spread between polarisations would be 0.10 eV; at 589 nm the absorption would be 14 per μm and the index 4.17; a film's efficiency would be 19.8%."]}, "run_times": {"this_property": ["r²SCAN single point, 2 runs (12 atoms): 8 s (3×3×3 k-mesh) and 21 s (5×5×5 k-mesh) on 4 vCPUs (AMD EPYC).", "r²SCAN single point with band energies (12 atoms, 3×3×3 k-mesh, bands at 77 k-points): 12 s on 16 vCPUs (AMD EPYC).", "r²SCAN single point with band energies (12 atoms, 3×3×3 k-mesh, bands at 27 k-points): 22 s on 4 vCPUs (Intel Xeon).", "HSE06 single point with band energies (12 atoms, 45 k-points, bands at 8 k-points): 34 s on 16 vCPUs (AMD EPYC).", "r²SCAN+SOC single point with band energies (12 atoms, 3×3×3 k-mesh, with a search for the band edges over many further k-points): 11 s on 16 vCPUs (AMD EPYC).", "r²SCAN+SOC single point with independent-particle optics (12 atoms, 100 k-points, 800-point k-mesh for the optics, 328 bands): 11 min on 16 vCPUs (Intel Xeon).", "r²SCAN single point with independent-particle optics (12 atoms, 100 k-points, 800-point k-mesh for the optics, 164 bands): 43 s on 16 vCPUs (AMD EPYC).", "r²SCAN single point with independent-particle optics (12 atoms, 60 k-points, 30-point k-mesh for the optics, 164 bands, k·p interpolation between the k-points): 3.4 min on 4 vCPUs (Intel Xeon).", "Together these used 3.7 vCPU-hours."]}}